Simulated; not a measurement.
{"formula": "HgZnS2", "space_group": "I-42d", "property": "electric field gradients and quadrupole couplings", "method": {"name": "r²SCAN", "program": "dft", "known_error": "These runs use's own PAW data, which differ from the ground state's."}, "notes": ["The gradients are for atoms at rest. Vzz is the tensor's principal value of largest size. A coupling is the size of eQVzz/h, for the isotope's tabulated quadrupole moment Q (Stone, IAEA, INDC(NDS)-0833, 2021).", "Spin–orbit coupling is left out, which can move the gradients at and beside Hg. In our tests it moved some heavy elements' by next to nothing, and Bi's in Bi₂Se₃ by over half.", "We haven't compared a gradient at Hg with measurement, so the known error doesn't cover it."], "caution": "The crystal's structure or ground state is in some doubt; see the notes after the results.", "values": {"sites": {"Hg": {"Vzz_1e21_V_per_m2": 5.66, "asymmetry": 0.0, "Vzz_axis": "along c", "isotope": "201Hg", "quadrupole_coupling_size_MHz": 53.0, "highest_NQR_line_MHz": 26.5}, "Zn": {"Vzz_1e21_V_per_m2": -0.74, "asymmetry": 0.0, "isotope": "67Zn", "quadrupole_coupling_size_MHz": 2.17, "highest_NQR_line_MHz": 0.652}, "S": {"Vzz_1e21_V_per_m2": -1.93, "asymmetry": 0.37, "isotope": "33S", "quadrupole_coupling_size_MHz": 3.23, "highest_NQR_line_MHz": 1.65}}}, "structure": {"cell": {"a": 5.684, "c": 11.142}, "sites": [["Hg", "4a", 0, 0, 0], ["Zn", "4b", 0, 0, 0.5], ["S", "8d", 0.2844, 0.25, 0.125]], "relaxed_in": "r²SCAN", "starting_structure": "a calculated one from the Alexandria database"}, "ground_state": {"method": "r²SCAN", "program": "dft", "energy_above_hull_meV_per_atom": 22, "magnetic_order": "none"}, "notes_on_the_results": {"notes": ["The remaining notes are on the crystal's structure and ground state.", "Without spin–orbit coupling, a narrow gap in r²SCAN of a compound of Sb, Te, Hg or Tl can be too wide as well as too narrow."]}, "run_times": {"this_property": ["r²SCAN single point with electric field gradients (8 atoms, 200 k-points): 14 s on 4 vCPUs (Intel Xeon)."]}}